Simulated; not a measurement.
{"material": "amorphous Ti₀.₇Si₀.₃O₂ on GaN", "family": "amorphous insulators on GaN and silicon carbide", "design": {"channel": "GaN", "host": "Ti", "guest": "Si", "share": 0.3, "nitrogen": 0}, "what": "one cell of amorphous Ti₀.₇Si₀.₃O₂", "formula": "Ti25O72Si11", "method": "Quenched from the melt with the learned potential PET-MAD, which also gave the vibrations, and relaxed with its cell in r²SCAN (our DFT code). The gap with vibrations is from one snapshot, so its difference from the gap at rest is noisy. A gap is at Γ. It passes over one filled level for every 20 anions, and up to as many empty ones that are spread over fewer than ten atoms. The number of empty levels that are passed over is 3 in r²SCAN, 2 in HSE06, and in dielectric-dependent PBE0 2 at rest and 4 in the snapshot. So those four gaps may not all end on the same level. With 2 empty levels passed over in each, and the same filled ones, the gaps would be 3.79, 5.04, 6.30 and 5.96 eV. Our DFT code is version 0.2.0, and VASP is version 6.6.1, in our patched build r10. PET-MAD gives forces in two ways, as the gradient of its energy and by a quicker direct prediction, which needn't agree with it. This cell was quenched with the gradient, and the glasses in the method's own check against measurements with the direct forces. The optical permittivity is from r²SCAN in VASP.", "check_against_measurements": {"summary": "Barriers for holes were compared with 18 photoemission values from three groups, mostly of simple oxides on GaN. A change of insulator within one group's values was 0.63 eV off, against 1.03 eV for predicting no change, but among the metal oxides alone it was hardly better than predicting no change. Barriers for electrons failed the same check (1.6 eV off, no better than no change), and oxynitrides, the interface's own dipole and the other properties are unchecked.", "properties": {"barrier for holes": {"bar": "missed, with an error in a change of 0.63 eV, where 0.5 was allowed and predicting no change gives 1.03", "least_change_taken_as_resolved": "0.65 eV"}}, "failed": {"barrier for electrons": "an error in a change of 1.63 eV, against a bar of 0.50 and 1.60 for predicting no change"}}, "known_limit": "Against 12 measured cases on GaN and SiC, ten of this method's conduction edges were within about 0.8 eV, as often high as low. MgO's was about 3 eV too low, and that of an oxide of Al and Ti 1.5 eV too high. So a change in the barrier for electrons between insulators was no better than predicting none.", "caveats": ["By our own rule, a cell is partly crystallised if its cations' strongest Bragg peak is over half a perfect crystal's. Glassy ones have 0.15 to 0.4 of it, and some lie between.", "The hybrid's gaps of these glasses can miss those of real films by about 2 eV either way. Silica's is 9.9 eV against a measured 8.9 (Afanas'ev and Stesmans, 2000), and MgO's barriers on GaN are 2.3 eV for holes and 0.1 for electrons, against a measured 1.2 and 2.8 (Supardan and colleagues, 2019)."], "quench_ps": 13.8, "partly_crystallised": false, "density_g_cm3": 2.561, "optical_permittivity_zz": 3.348, "gap_ev": {"r2scan": 3.801, "hse06": 5.04, "dielectric_dependent_pbe0": 6.304, "dielectric_dependent_pbe0_with_vibrations": 6.038}, "cations": {"Si": {"anions_around": 4.0, "median_bond_angstrom": 1.628}, "Ti": {"anions_around": 4.48, "median_bond_angstrom": 1.825}}, "largest_force_left_ev_angstrom": 0.06, "structure_from_learned_potential": {"lattice_angstrom": [[12.042, 0.0, 0.0], [0.0, 12.042, 0.0], [0.0, 0.0, 12.042]], "sites_fractional": [["O", 0.2061, 0.112, 0.7298], ["Si", 0.129, 0.0414, 0.2732], ["O", 0.357, 0.4756, 0.5106], ["O", 0.132, 0.0873, 0.9576], ["Ti", 0.7087, 0.5066, 0.9423], ["Si", 0.2652, 0.2151, 0.665], ["O", 0.3173, 0.7121, 0.6024], ["O", 0.5587, 0.0151, 0.4965], ["Si", 0.9021, 0.7741, 0.5426], ["O", 0.1172, 0.596, 0.2895], ["O", 0.259, 0.7175, 0.1644], ["O", 0.6129, 0.6869, 0.7341], ["Ti", 0.0975, 0.0526, 0.8164], ["O", 0.0991, 0.445, 0.9086], ["O", 0.9697, 0.1192, 0.7748], ["O", 0.7676, 0.547, 0.2519], ["Ti", 0.2813, 0.5561, 0.6124], ["Ti", 0.7082, 0.8861, 0.2745], ["O", 0.6506, 0.3454, 0.1955], ["O", 0.9871, 0.7341, 0.641], ["O", 0.3944, 0.3094, 0.3059], ["O", 0.1925, 0.1158, 0.3697], ["O", 0.7578, 0.3517, 0.4105], ["O", 0.5719, 0.4914, 0.8816], ["O", 0.0638, 0.1303, 0.1931], ["Ti", 0.5893, 0.0867, 0.0785], ["Ti", 0.481, 0.831, 0.9083], ["O", 0.7717, 0.7708, 0.5785], ["O", 0.9446, 0.5919, 0.0725], ["O", 0.3599, 0.4873, 0.9153], ["O", 0.1766, 0.7641, 0.4152], ["O", 0.6789, 0.9316, 0.673], ["O", 0.542, 0.7856, 0.5543], ["Ti", 0.4758, 0.7274, 0.6717], ["Ti", 0.6358, 0.0185, 0.8091], ["Ti", 0.1103, 0.2058, 0.4598], ["O", 0.6931, 0.1869, 0.0426], ["O", 0.199, 0.9585, 0.1935], ["O", 0.6509, 0.9912, 0.1812], ["O", 0.1436, 0.931, 0.5589], ["Ti", 0.2554, 0.3899, 0.8725], ["O", 0.028, 0.2849, 0.3668], ["Ti", 0.3045, 0.8599, 0.1431], ["O", 0.8446, 0.2503, 0.1814], ["O", 0.8056, 0.5197, 0.8295], ["O", 0.9837, 0.4302, 0.2071], ["O", 0.4221, 0.5794, 0.7271], ["O", 0.1821, 0.5195, 0.1058], ["Ti", 0.1689, 0.1915, 0.0628], ["Si", 0.2259, 0.5953, 0.2078], ["O", 0.3742, 0.8745, 0.0076], ["Ti", 0.9862, 0.2794, 0.2178], ["Ti", 0.4603, 0.9552, 0.3632], ["Si", 0.8581, 0.4296, 0.7454], ["O", 0.0615, 0.3029, 0.076], ["O", 0.7898, 0.7788, 0.2024], ["Ti", 0.2504, 0.8325, 0.522], ["Ti", 0.4048, 0.4476, 0.3664], ["O", 0.4865, 0.1754, 0.1401], ["Ti", 0.7156, 0.7935, 0.742], ["O", 0.7831, 0.4221, 0.634], ["O", 0.3286, 0.5391, 0.275], ["Ti", 0.0429, 0.4725, 0.0761], ["Ti", 0.6842, 0.4363, 0.3092], ["O", 0.4258, 0.0967, 0.3271], ["O", 0.55, 0.4826, 0.3628], ["O", 0.7668, 0.3913, 0.0206], ["Ti", 0.084, 0.6465, 0.4233], ["Si", 0.8521, 0.1791, 0.7531], ["O", 0.0613, 0.6495, 0.8393], ["O", 0.7574, 0.1055, 0.8165], ["Si", 0.7402, 0.2931, 0.1086], ["O", 0.0183, 0.1041, 0.5206], ["O", 0.3037, 0.308, 0.754], ["O", 0.3558, 0.9116, 0.4592], ["Ti", 0.7409, 0.3033, 0.5514], ["Si", 0.4579, 0.5598, 0.859], ["O", 0.7149, 0.6251, 0.0332], ["Si", 0.0361, 0.9755, 0.4874], ["Ti", 0.9957, 0.7742, 0.7847], ["Ti", 0.5132, 0.1357, 0.5856], ["O", 0.5974, 0.2585, 0.5603], ["O", 0.1814, 0.2725, 0.5756], ["O", 0.9391, 0.6959, 0.4391], ["O", 0.0477, 0.965, 0.3521], ["Si", 0.0798, 0.5236, 0.799], ["O", 0.8598, 0.306, 0.8011], ["O", 0.3687, 0.1696, 0.5904], ["Ti", 0.6554, 0.8876, 0.5125], ["O", 0.983, 0.474, 0.7201], ["O", 0.4338, 0.8407, 0.7668], ["O", 0.6378, 0.8616, 0.8643], ["O", 0.9325, 0.9036, 0.5275], ["Si", 0.3933, 0.1925, 0.2366], ["O", 0.5514, 0.0242, 0.945], ["O", 0.1529, 0.5702, 0.5337], ["O", 0.4697, 0.6812, 0.9207], ["O", 0.2512, 0.2836, 0.9737], ["O", 0.5392, 0.0966, 0.7255], ["O", 0.8185, 0.1931, 0.6219], ["O", 0.4147, 0.8877, 0.235], ["Ti", 0.8165, 0.6403, 0.1442], ["O", 0.2014, 0.505, 0.7406], ["O", 0.8495, 0.7834, 0.8134], ["O", 0.5849, 0.8504, 0.3589], ["O", 0.7626, 0.9297, 0.4067], ["O", 0.0721, 0.9023, 0.8076], ["O", 0.2772, 0.1787, 0.1707]]}, "structure_after_r2scan": {"lattice_angstrom": [[12.143, 0.168, 0.048], [0.168, 11.918, -0.113], [0.048, -0.113, 11.911]], "sites_fractional": [["O", 0.206, 0.1122, 0.7282], ["Si", 0.1258, 0.0426, 0.2773], ["O", 0.3574, 0.478, 0.5105], ["O", 0.1333, 0.0855, 0.9575], ["Ti", 0.7033, 0.5028, 0.938], ["Si", 0.2659, 0.2154, 0.6669], ["O", 0.3208, 0.7189, 0.6042], ["O", 0.5609, 0.0146, 0.4968], ["Si", 0.9047, 0.7834, 0.5404], ["O", 0.1226, 0.5985, 0.2866], ["O", 0.2573, 0.7129, 0.1515], ["O", 0.6163, 0.6838, 0.7319], ["Ti", 0.0997, 0.0493, 0.8143], ["O", 0.1005, 0.4397, 0.9042], ["O", 0.9686, 0.1109, 0.7735], ["O", 0.7671, 0.5397, 0.2521], ["Ti", 0.2823, 0.5632, 0.6134], ["Ti", 0.707, 0.8827, 0.2718], ["O", 0.646, 0.3425, 0.1948], ["O", 0.989, 0.7373, 0.6369], ["O", 0.3932, 0.309, 0.3099], ["O", 0.19, 0.1159, 0.3746], ["O", 0.7579, 0.3409, 0.4073], ["O", 0.568, 0.4883, 0.8773], ["O", 0.0634, 0.132, 0.195], ["Ti", 0.5854, 0.085, 0.0784], ["Ti", 0.4845, 0.8396, 0.9107], ["O", 0.7754, 0.7711, 0.5751], ["O", 0.9394, 0.5842, 0.0667], ["O", 0.3573, 0.4955, 0.9182], ["O", 0.1895, 0.7716, 0.407], ["O", 0.6778, 0.9303, 0.6742], ["O", 0.5434, 0.7845, 0.5531], ["Ti", 0.4793, 0.7297, 0.6736], ["Ti", 0.6371, 0.019, 0.8085], ["Ti", 0.1094, 0.2129, 0.4647], ["O", 0.6948, 0.1765, 0.0452], ["O", 0.1974, 0.9564, 0.1973], ["O", 0.6388, 0.9878, 0.1838], ["O", 0.1392, 0.9322, 0.5617], ["Ti", 0.2582, 0.3918, 0.8777], ["O", 0.0237, 0.2891, 0.3706], ["Ti", 0.3036, 0.8563, 0.1445], ["O", 0.8442, 0.2545, 0.1798], ["O", 0.8045, 0.5189, 0.8279], ["O", 0.9885, 0.434, 0.2118], ["O", 0.4211, 0.5832, 0.7276], ["O", 0.1842, 0.5112, 0.1021], ["Ti", 0.1697, 0.1919, 0.0624], ["Si", 0.2289, 0.5923, 0.2015], ["O", 0.3759, 0.8828, 0.0122], ["Ti", 0.9839, 0.2818, 0.2204], ["Ti", 0.4601, 0.9515, 0.3643], ["Si", 0.8594, 0.4258, 0.7428], ["O", 0.0562, 0.3009, 0.0736], ["O", 0.7903, 0.7739, 0.1984], ["Ti", 0.2532, 0.8383, 0.5229], ["Ti", 0.4075, 0.4505, 0.3657], ["O", 0.4824, 0.1798, 0.1365], ["Ti", 0.718, 0.79, 0.742], ["O", 0.7844, 0.4179, 0.6312], ["O", 0.3334, 0.5403, 0.2694], ["Ti", 0.044, 0.4682, 0.0762], ["Ti", 0.6831, 0.4319, 0.311], ["O", 0.4256, 0.0925, 0.3224], ["O", 0.5512, 0.484, 0.3672], ["O", 0.7583, 0.3836, 0.0143], ["Ti", 0.0919, 0.6598, 0.4197], ["Si", 0.8514, 0.1736, 0.7523], ["O", 0.0571, 0.6458, 0.8379], ["O", 0.7578, 0.1037, 0.819], ["Si", 0.7373, 0.2888, 0.1069], ["O", 0.0194, 0.1141, 0.5284], ["O", 0.308, 0.3053, 0.7597], ["O", 0.3584, 0.9216, 0.4689], ["Ti", 0.7379, 0.2978, 0.5504], ["Si", 0.4558, 0.5632, 0.8601], ["O", 0.7075, 0.6204, 0.034], ["Si", 0.0325, 0.9831, 0.4933], ["Ti", 0.9963, 0.7744, 0.7841], ["Ti", 0.5145, 0.1382, 0.5873], ["O", 0.5938, 0.2622, 0.5602], ["O", 0.1832, 0.2794, 0.5807], ["O", 0.9474, 0.714, 0.4293], ["O", 0.0426, 0.9703, 0.3562], ["Si", 0.0792, 0.5185, 0.7946], ["O", 0.8619, 0.3026, 0.7998], ["O", 0.3692, 0.1676, 0.59], ["Ti", 0.6561, 0.8841, 0.5111], ["O", 0.9835, 0.4674, 0.7164], ["O", 0.439, 0.8497, 0.7676], ["O", 0.6415, 0.8604, 0.8655], ["O", 0.9279, 0.9164, 0.5368], ["Si", 0.3906, 0.1921, 0.2365], ["O", 0.5467, 0.0199, 0.9448], ["O", 0.156, 0.5839, 0.534], ["O", 0.4727, 0.6871, 0.9198], ["O", 0.2537, 0.2852, 0.9797], ["O", 0.541, 0.103, 0.7291], ["O", 0.8136, 0.1848, 0.6211], ["O", 0.409, 0.8714, 0.2445], ["Ti", 0.8121, 0.6316, 0.1418], ["O", 0.2021, 0.5045, 0.7373], ["O", 0.8513, 0.7865, 0.8136], ["O", 0.5879, 0.8441, 0.3574], ["O", 0.7621, 0.9263, 0.4044], ["O", 0.0792, 0.8977, 0.8083], ["O", 0.2743, 0.1779, 0.1744]]}, "run_times": ["r²SCAN and HSE06 on the channel's crystal in our DFT code (4 atoms): 11 s on 16 vCPUs (Intel Xeon).", "melt and quench of the insulator on the channel with PET-MAD, 10 runs (288 atoms): 928 to 2,780 s each on 16 vCPUs (AMD EPYC, Intel Xeon).", "r²SCAN relaxation of the stack in our DFT code, 10 runs (378 atoms): 370 to 605 s each on 16 vCPUs (AMD EPYC, Intel Xeon).", "melt, quench and vibrations of the glass with PET-MAD, on its energy's gradient, 6 runs (108 atoms): 2,874 to 3,163 s each on 4 vCPUs (Intel Xeon).", "r²SCAN relaxation of the glass in our DFT code, 6 runs (108 atoms): 190 to 304 s each on 16 vCPUs (AMD EPYC).", "levels of the glass in our DFT code, once with HSE06 and twice with dielectric-dependent PBE0, 6 runs (108 atoms): 334 to 1,108 s each on 16 vCPUs (AMD EPYC, Intel Xeon)."]}